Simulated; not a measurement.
{"formula": "Be2Sn2As3P", "space_group": "C2", "property": "surface energy and band edges", "of": {"face": "(1 1 -1)", "terminations": ["P, with BeSn at 0.18 Å beneath it as cut", "As, with Be at 0.16 Å beneath it as cut"]}, "method": {"name": "r²SCAN on a slab, with HSE06 for the band edges that are marked so", "program": "dft", "known_error": "In our tests on ten faces, ionisation energies were on average 0.4 eV off in HSE06 and 0.8 in r²SCAN, and up to 1.1 and 1.7 too low (MgO), and seven faces' affinities 0.3 and 0.4 eV off on average, and up to 0.9 and 1.2; the surface energy is untested."}, "notes": ["The band edges are the crystal's own, and leave out the face's states in the gap, which either side may hold.", "The cut breaks 4.5 Sn–As (2.61 to 2.62 Å), 2.3 Be–As (2.28 Å) and 2.3 Be–P (2.19 Å) bonds per nm², for the two new faces together.", "The slab's two sides differ, so its energy and stress are their means, and any pair of numbers is in the order of the terminations.", "The slab is bare and stoichiometric. A learned potential (PET-OMat) chose its cut and starting positions, from which r²SCAN relaxed it, with its middle held. A reconstruction may have been missed.", "The values leave out spin–orbit coupling."], "values": {"mean_surface_energy_J_per_m2": 0.88, "ionisation_energy_eV": [5.23, 5.08], "electron_affinity_eV": [4.23, 4.09], "ionisation_energy_hse06_eV": [5.4, 5.25], "electron_affinity_hse06_eV": [4.04, 3.89], "empty_surface_states_below_conduction_bottom_eV": 0.45, "mean_tensile_surface_stress_averaged_over_directions_N_per_m": 0.5, "outer_atoms_move_out_from_slab_middle_A": [{"P": 0.01}, {"As": 0.09}]}, "structure": {"cell": {"a": 12.473, "b": 5.562, "c": 5.561, "beta": 116.28}, "sites": [["Be", "4c", 0.1214, 0, 0.3804], ["Sn", "4c", 0.1241, 0.4876, 0.87], ["As", "2a", 0, 0.7955, 0], ["As", "4c", 0.2499, 0.7439, 0.6952], ["P", "2b", 0, 0.1954, 0.5]], "relaxed_in": "r²SCAN", "starting_structure": "a calculated one from the Open Quantum Materials Database", "slab": {"atoms": 40, "thickness_A": 19.7, "surface_cell": {"a": 6.83, "b": 6.84, "gamma": 109.8}}}, "ground_state": {"method": "r²SCAN", "program": "dft", "energy_above_hull_meV_per_atom": 3, "magnetic_order": "none"}, "notes_on_the_results": {"notes": ["Another cut of this face gives 0.86 J/m², as the mean of its two sides.", "The remaining notes are on the crystal's structure and ground state.", "At its size, the gap in r²SCAN is typically 20 to 40% too narrow, by our tests, and can be under half the real one."]}, "run_times": {"this_property": ["The learned potential PET-OMat, first guess at the structure, which DFT may not use (8 atoms): 14 s on 4 vCPUs (AMD EPYC).", "The learned potential PET-OMat, screening and relaxations of candidate slabs, 4 runs (at most 128 atoms): from 44 s (1 face) to 4.0 min (15 faces) on 16 vCPUs (Intel Xeon), summing to 6.7 min.", "r²SCAN single point, 29 runs: from 13 s (24 atoms, 12 k-points, cell with vacuum) to 2.4 min (40 atoms, 80 k-points, cell with vacuum) on 16 vCPUs (AMD EPYC), summing to 28 min.", "r²SCAN single point, 5 runs: from 28 s (8 atoms, 225 k-points) to 39 s (24 atoms, 9 k-points, cell with vacuum) on 4 vCPUs (AMD EPYC), summing to 2.7 min.", "r²SCAN relaxation in a fixed cell, 13 runs (cell with vacuum): from 37 s (24 atoms, 16 k-points, 4 steps) to 2.2 min (40 atoms, 42 k-points, 7 steps) on 16 vCPUs (AMD EPYC), summing to 15 min.", "r²SCAN single point with band energies, 5 runs (cell with vacuum): from 73 s (40 atoms, 25 k-points, bands at 20 k-points) to 3.5 min (80 atoms, 18 k-points, bands at 18 k-points) on 16 vCPUs (AMD EPYC), summing to 12 min.", "r²SCAN single point with band energies, 2 runs (8 atoms, bands at 1 k-point): 13 s (135 k-points) and 16 s (5×5×5 k-mesh) on 4 vCPUs (AMD EPYC).", "HSE06 single point with band energies (8 atoms, 5×5×5 k-mesh, bands at 3 k-points): 44 s on 16 vCPUs (AMD EPYC).", "HSE06 single point, 6 runs (cell with vacuum): from 4.1 min (24 atoms, 9 k-points) to 2.3 h (48 atoms, 6 k-points) on 16 vCPUs (AMD EPYC), summing to 6.4 h.", "Together these used 119 vCPU-hours.", "These runs were for 7 cuts of its faces together."]}}